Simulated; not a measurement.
{"formula": "CaNiAs2", "space_group": "P4/nmm", "property": "optical response and colour of a metal", "method": {"name": "r²SCAN", "program": "dft", "known_error": "In our tests on 21 metals, its reflectance near 633 nm missed the measured one by 4 percentage points in the median, but by 19 to 28 in copper, TiN and AuAl₂, and in an earlier test by 38 in VN."}, "notes": ["The spectrum is that of independent particles, without local fields or spin–orbit coupling. The free electrons' damping isn't calculated, but taken as 0.1 eV. The transitions between bands are smeared by 0.1 eV, and their lifetimes, which would smooth peaks and dips, are left out.", "A reflectance is a flat surface's at normal incidence, and the colour is that of its mirror reflection in daylight. They and ε are means over polarisations. The film is free-standing and has that mean ε, and the sunlight is AM1.5G. The sphere is far smaller than the wavelength, and a value for a range is a mean over photon energy.", "The lowest plasmon is taken as the first energy at which ε₁ rises through zero with an ε₂ under 2, or under 5 if that zero is sharp. The strongest peak of energy loss can lie far higher. Over 8 eV ε₁ often grazes zero, so the plasmon can be many eV wide, and another zero could have counted. Its energy hasn't been tested against measurement."], "values": {"unscreened_plasma_energy_of_free_electrons_eV": 5.08, "least_unscreened_plasma_energy_over_polarisations_eV": 1.59, "polarisation_of_plasmon_and_onset": "across c", "lowest_plasmon_eV": 16.01, "interband_onset_eV": null, "reflectance_percent": {"450 nm": 47, "550 nm": 55, "633 nm": 64, "650 nm": 66}, "permittivity_at_633_nm": {"ε1": -8.9, "ε2": 8.5}, "interband_ε2": {"0.5 eV": 100, "0.75 eV": 46, "1 eV": 18, "1.25 eV": 8.8, "1.5 eV": 8.8, "2 eV": 7.8, "3 eV": 4.7, "5 eV": 5.8}, "plasmonic_quality_−ε1/ε2_at_633_nm": 1.0, "colour_CIELAB": {"L*": 79, "a*": 3, "b*": 9, "C*": 9}, "sunlight_absorbed_by_an_opaque_piece_percent": 36, "daylight_through_a_10_nm_film_percent": 49, "width_of_hyperbolic_range_eV": 0.32, "absorption_of_a_small_sphere_in_water_um2_per_um3": {"400 to 700 nm": 26, "700 to 1350 nm": 4.2}, "mean_interband_ε2_from_800_to_2500_nm": 28}, "structure": {"origin_choice": 2, "cell": {"a": 3.947, "c": 9.834}, "sites": [["Ca", "2c", 0.25, 0.25, 0.2626], ["Ni", "2a", 0.75, 0.25, 0], ["As", "2b", 0.75, 0.25, 0.5], ["As", "2c", 0.25, 0.25, 0.8733]], "relaxed_in": "r²SCAN", "starting_structure": "a calculated one from the Alexandria database"}, "ground_state": {"method": "r²SCAN", "program": "dft", "energy_above_hull_meV_per_atom": 48, "magnetic_order": "none"}, "notes_on_the_results": {"notes": ["The free electrons' plasma energy is 5.08 eV (6.1 across c and 1.6 along c). The plasmon is given for light polarised across c, where the crystal conducts best. That polarisation's ε₁ first rises through zero at 3.66 eV, but with an ε₂ of 4.7 that is too damped to count as a plasmon. With such a loss a zero counts only if its width is under a fifth of its energy, and this one's width is 2.40 eV. The lowest zero that is sharp, or has little loss, is the plasmon at 16.01 eV.", "Up to 8 eV, the mean ε₂ of the transitions between bands has local peaks of 12 at 1.7 eV, 6.6 at 3.9 eV, 7.3 at 5.9 eV and 6.7 at 7.5 eV. For light polarised across c, the ε₂ of the transitions between bands is already over 1 at 0.3 eV, the lowest energy that is looked at, so no onset is given. A clear window, in which it stays under 1 just above the plasmon, is looked for only where the plasmon lies under 5 eV.", "At 633 nm, by axis, ε is −13 + 8.7i across c and −1.4 + 7.9i along c. Depending on the polarisation, it reflects 75% across c and 43% along c, a contrast of 32 points.", "Between 0.5 and 5 eV, a small sphere of it in water absorbs with its most prominent peak at 3.30 eV, where its cross-section for each volume is 66 μm² per μm³ and ε is −2.9 + 3.6i for the polarisation that absorbs most. The sphere's plasmon needs ε₁ near −3.5 and a small ε₂.", "From 1.25 eV to 1.57 eV the crystal is hyperbolic: ε₁ is negative for one polarisation and positive for another, and in both larger in size than ε₂. The loss matters least at 1.40 eV, where ε is −30 + 11i across c and 9.0 + 5.5i along c. Its lower end is set by the positive ε₁, and just beyond it ε is 4.4 + 4.6i along c. Its upper end is set by the positive ε₁, and just beyond it ε is 12 + 12i along c. The next widest such range is from 2.36 to 2.64 eV.", "The remaining notes are on the crystal's structure and ground state.", "Another structure of this formula, one from Alexandria in space group Cmcm, lies 9 meV per atom below the crystal."]}, "run_times": {"this_property": ["r²SCAN single point with independent-particle optics (8 atoms, 384 k-points, 192-point k-mesh for the optics, 125 bands, k·p interpolation between the k-points): 2.4 min on 4 vCPUs (Intel Xeon)."]}}